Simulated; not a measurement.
{"formula": "K3Sr3AlP4", "space_group": "P6_3mc", "property": "refractive index and optical absorption", "method": {"name": "r²SCAN+rVV10 by independent particles, moved to HSE06's gap, without excitons, local fields, phonons or spin–orbit coupling", "program": "dft", "known_error": "In our tests on 54 crystals with direct gaps over 1.2 eV, it missed the refractive index measured below the gap by 3% on average, while Abbe numbers were about a quarter too high, and absorption near the edge was often only half the measured."}, "notes": ["The onsets share the error of HSE06's gap. In our tests on 150 semiconductors to which it gave 1 to 4 eV, HSE06 missed the measured gap by 0.3 eV on average, and was up to about 1 eV too narrow in ionic ones.", "The remaining notes are on the crystal's structure and ground state.", "The gap in r²SCAN+rVV10 is typically 20 to 30% too narrow, by our tests."], "caution": "Some of these results are doubtful; see the notes after them.", "structure": {"cell": {"a": 9.904, "c": 7.391}, "sites": [["K", "6c", 0.1347, 0.8653, 0], ["Sr", "6c", 0.4738, 0.5262, 0.3201], ["Al", "2b", "1/3", "2/3", 0.7009], ["P", "2b", "1/3", "2/3", 0.0352], ["P", "6c", 0.2013, 0.7987, 0.5945]], "relaxed_in": "r²SCAN+rVV10", "starting_structure": "a guess, made by putting other elements into another crystal's structure, and relaxing or resizing it with learned potentials"}, "values": {"refractive_index_at_long_wavelengths": 2.49, "electronic_permittivity": 6.2, "refractive_index_at_589_nm": 2.89, "refractive_index_at_589_nm_by_polarisation": {"across c": 2.92, "along c": 2.84}, "birefringence_at_long_wavelengths": 0.029, "birefringence_at_589_nm": 0.081, "abbe_number": null, "onset_of_direct_absorption_at_1_per_μm_eV": 1.94, "onset_above_band_gap_eV": 0.13, "onset_of_direct_absorption_at_10_per_μm_eV": 2.75, "direct_absorption_at_589_nm_per_μm": 3.0, "efficiency_of_an_ideal_solar_cell_0.5_μm_thick_by_direct_absorption_percent": 23.1}, "ground_state": {"method": "r²SCAN+rVV10", "program": "dft", "energy_above_hull_meV_per_atom": 0, "magnetic_order": "none"}, "notes_on_the_results": {"notes": ["Every transition is moved up by 0.45 eV, which makes the least direct gap 1.81 eV, as in HSE06. That is also its band gap.", "The transition across r²SCAN+rVV10's least direct gap, at Γ, is allowed: its Kane energy 2|p|²/m is 1.01 eV, as a mean over polarisations (0.00 across c and 3.0 along c).", "Some polarisation reaches 1 per μm at 1.83 eV, and at 2.04 eV all of them do, a spread of 0.22 eV. By axis, it is first reached at 2.04 eV across c and 1.83 eV along c.", "Up to 9 eV, the mean ε₂, smoothed by 0.1 eV, has peaks of 7.9 at 3.6 eV, 9.2 at 4.4 eV and 8.5 at 4.9 eV.", "Light of 589 nm lies above the direct gap, so the index there is the real part of a complex one, which we haven't tested and which can change fast with the wavelength. The mean index rises by 0.2219 from 656 to 486 nm, for an Abbe number of 8.5, which doesn't count, since the crystal absorbs at or near those wavelengths.", "Sunlight (AM1.5G) offers 19.5 mA/cm² above the band gap of 1.81 eV, of which a film 500 nm thick on a mirror, with no reflection at its front, absorbs 16.7. With only the radiative loss of a perfect absorber with that gap, a film's efficiency would be 23.1%."]}, "run_times": {"this_property": ["HSE06 single point with band energies (22 atoms, 36 k-points, bands at 2 k-points): 81 s on 32 vCPUs (Intel Xeon).", "r²SCAN+rVV10 single point with independent-particle optics (22 atoms, 36 k-points, 221 bands, k·p interpolation between the k-points): 2.7 min on 4 vCPUs (Intel Xeon).", "r²SCAN+rVV10 single point with independent-particle optics (22 atoms, 36 k-points, 1 k-point for the optics, 65 empty bands): 92 s on 4 vCPUs (Intel Xeon).", "Together these used 60 vCPU-minutes."]}}